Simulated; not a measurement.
{"formula": "Co4Ir5", "space_group": "Immm", "property": "surface energy and work function", "of": {"face": "(0 1 0)", "termination": "Ir (out of Co2Ir), with 2 Co (out of Co2Ir) at 1.30 Å, 3 Ir at 2.60 Å, Co2Ir at 3.92 Å, Co2Ir at 5.25 Å and 3 Ir at 6.57 Å beneath it as cut"}, "method": {"name": "r²SCAN on a slab", "program": "dft", "known_error": "In our r²SCAN tests on four faces of Fe and Ni, work functions were 0.25 to 1.0 eV too low, and Fe's mean surface energy matched measurement; other magnets' are untested."}, "notes": ["The slab was started in the crystal's magnetic order, and no other was tried at the face.", "The surface stress is rough: in our test on one face of a metal, it went from 0.8 to 1.9 N/m with the mesh and the thickness.", "The moments are sizes, for each element's outermost atoms, however deep those lie. Each is within a sphere whose radius is about 0.4 of its atom's shortest bond, so a change in that bond at the face changes the value by that alone.", "The cut isn't flat, but goes round some atoms.", "The cut breaks 34.2 Ir–Ir (2.68 to 2.72 Å), 13.7 Co–Co (2.65 Å) and 13.7 Co–Ir (2.66 Å) bonds per nm², for the two new faces together.", "The slab is bare and stoichiometric. A learned potential (PET-OMat) chose its cut and starting positions, from which r²SCAN relaxed it. A reconstruction may have been missed, and no other thickness was tried.", "The values leave out spin–orbit coupling.", "The remaining notes are on the crystal's structure and ground state.", "r²SCAN puts the magnetic metals Cr, Fe and Co too low in energy beside many of their compounds, so one that has been made can seem unstable, most of all where that element is among its competing phases.", "r²SCAN can give a metal moments that are too large, or that the real one lacks, and can choose the wrong order."], "structure": {"cell": {"a": 2.665, "b": 7.925, "c": 10.971}, "sites": [["Co", "8l", 0, 0.3357, 0.334], ["Ir", "2a", 0, 0, 0], ["Ir", "4g", 0, 0.3286, 0], ["Ir", "4i", 0, 0, 0.3275]], "relaxed_in": "r²SCAN", "starting_structure": "a calculated one from the Alexandria database", "slab": {"atoms": 36, "thickness_A": 15.9, "surface_cell": {"a": 2.66, "b": 10.97, "gamma": 90.0}}}, "values": {"surface_energy_J_per_m2": 2.52, "work_function_eV": 4.74, "tensile_surface_stress_averaged_over_directions_N_per_m": 1.7, "outer_atoms_move_out_from_slab_middle_A": {"Ir": -0.09}, "moment_within_spheres_of_topmost_atoms_μB": {"Co": 2.08, "Ir": 0.0}, "their_moment_within_spheres_in_the_crystal_μB": {"Co": 1.91, "Ir": 0.0}}, "ground_state": {"method": "r²SCAN", "program": "dft", "energy_above_hull_meV_per_atom": 71, "magnetic_order": "antiferromagnetic"}, "notes_on_the_results": {"notes": ["Another cut of this face gives 2.38 J/m²."]}, "run_times": {"this_property": ["The learned potential PET-OMat, first guess at the structure, which DFT may not use (18 atoms): 14 s on 4 vCPUs (Intel Xeon).", "The learned potential PET-OMat, screening and relaxations of candidate slabs, 3 runs (at most 96 atoms): from 45 s (1 face) to 2.0 min (13 faces) on 16 vCPUs (Intel Xeon), summing to 3.6 min.", "r²SCAN relaxation in a fixed cell, 5 runs (spin-polarised, cell with vacuum): from 73 s (18 atoms, 70 k-points, 4 steps) to 8.6 min (36 atoms, 42 k-points, 10 steps) on 16 vCPUs (Intel Xeon), summing to 21 min.", "r²SCAN single point, 8 runs (spin-polarised): from 47 s (18 atoms, 945 k-points) to 5.4 min (36 atoms, 504 k-points) on 16 vCPUs, summing to 23 min.", "r²SCAN single point (18 atoms, 924 k-points, spin-polarised): 6 s on one H100 GPU.", "Together these used 13 vCPU-hours and 6 s of an H100.", "These runs were for 5 cuts of its faces together."]}}